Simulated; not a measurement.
{"formula": "Ba3Pd6Sb2As", "space_group": "P-3m1", "property": "Bader charges", "method": {"name": "r²SCAN+rVV10, with Bader's analysis of the density", "program": "our DFT code", "known_error": "In our tests on over 100 crystals, our DFT code's and VASP's mean charges of an element differed by 0.01 e in the median, and by about 0.3 e at most, in perchlorates, where our DFT code's match a calculation with all the electrons."}, "notes": ["Sites are numbered by element in the order of the structure's list, and are given only where an element's atoms differ by 0.05 e or more.", "A Bader charge is not an oxidation state: in a salt it's usually smaller, and in an alloy it also counts how the atoms share the space.", "Our own script averages the atoms' charges, and gives any maximum of the density on a bond between two like atoms of a non-metal or metalloid to those atoms.", "Electrons between the atoms, as in an electride, count as an atom's unless the density has a maximum there.", "The values leave out spin–orbit coupling."], "structure": {"cell": {"a": 6.532, "c": 8.345}, "sites": [["Ba", "1a", 0, 0, 0], ["Ba", "2d", "1/3", "2/3", 0.2854], ["Pd", "6i", 0.1899, 0.8101, 0.6252], ["Sb", "2d", "1/3", "2/3", 0.8739], ["As", "1b", 0, 0, 0.5]], "relaxed_in": "r²SCAN+rVV10", "starting_structure": "a calculated one from the Alexandria database"}, "values": {"mean_charges_e": {"Ba": 1.34, "Pd": -0.47, "Sb": -0.56, "As": -0.04}, "charges_of_unlike_sites_e": {"Ba1": 1.39, "Ba2": 1.31}, "mean_basin_volumes_Å3": {"Ba": 27.9, "Pd": 22.1, "Sb": 38.0, "As": 16.3}}, "ground_state": {"method": "r²SCAN+rVV10", "program": "our DFT code", "energy_above_hull_meV_per_atom": 79, "magnetic_order": "none"}, "run_times": {"this_property": ["Our DFT code, r²SCAN+rVV10 single point with Bader charges (12 atoms, 288 k-points): 20 s on 16 vCPUs (Intel Xeon)."]}}